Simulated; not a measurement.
{"formula": "Cs3NaHg2Cl8", "space_group": "P-3m1", "property": "spin–orbit splittings at the band edges", "method": {"name": "r²SCAN with spin–orbit coupling", "program": "dft", "known_error": "In our tests on 11 semiconductors with no atom heavier than tellurium, r²SCAN's split-off energies were typically 5% under the measured ones (in Carrier and Wei, arXiv:cond-mat/0403409), while its gaps are usually too narrow, and its spin splittings have had only one test against measurement (Sakano et al., arXiv:1205.3005)."}, "notes": ["The bands, and so the gap, were made self-consistent with spin–orbit coupling, with no atom moved.", "The crystal has an inversion, which with time reversal keeps every level twofold, so no band's spins are split.", "The remaining notes are on the crystal's structure and ground state.", "The gap of a halide in r²SCAN+rVV10 is typically 25 to 35% too narrow, by our tests."], "values": {"r²SCAN_gap_without_the_coupling_eV": 3.33, "r²SCAN_gap_with_the_coupling_eV": 3.28, "valence_top_at": "Γ", "conduction_bottom_at": "Γ", "valence_spin_splitting_meV": 0, "valence_spin_splitting_coefficient_α_eV_Å": 0, "conduction_spin_splitting_meV": 0, "conduction_spin_splitting_coefficient_α_eV_Å": 0}, "structure": {"cell": {"a": 7.347, "c": 9.777}, "sites": [["Cs", "1a", 0, 0, 0], ["Cs", "2d", "1/3", "2/3", 0.392], ["Na", "1b", 0, 0, 0.5], ["Hg", "2d", "1/3", "2/3", 0.8116], ["Cl", "2d", "1/3", "2/3", 0.0562], ["Cl", "6i", 0.1612, 0.8388, 0.6814]], "relaxed_in": "r²SCAN+rVV10", "starting_structure": "a calculated one from the Alexandria database"}, "ground_state": {"method": "r²SCAN+rVV10", "program": "dft", "energy_above_hull_meV_per_atom": 39, "magnetic_order": "none"}, "notes_on_the_results": {"notes": ["Without the coupling, neither edge is a threefold level that lies clear of the other bands, so no split-off energy is given."]}, "run_times": {"this_property": ["r²SCAN single point, 2 runs (14 atoms): 10 s (18 k-points) and 16 s (100 k-points) on 4 vCPUs (Intel Xeon).", "r²SCAN single point with band energies, 2 runs (14 atoms, 18 k-points): 9 s (bands at 3 k-points) and 19 s (bands at 24 k-points) on 4 vCPUs (Intel Xeon).", "r²SCAN+SOC single point with band energies (14 atoms, 18 k-points, with a search for the band edges over many further k-points): 19 s on 16 vCPUs (Intel Xeon).", "Together these used 8.7 vCPU-minutes."]}}